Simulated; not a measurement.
{"formula": "Am2TiO4", "space_group": "I4/mmm", "property": "plasma frequency and Fermi velocity", "method": {"name": "r²SCAN+U (U = 1.4 eV on Ti)", "program": "The DFT code and BoltzTraP2 26.3.1", "known_error": "In our tests on 28 metals, its plasma frequencies missed the measured ones by 13% in the median and were mostly too high, most of all in the magnets Fe and FeSn, at 1.7 and 2.6 times the measured."}, "notes": ["BoltzTraP2 interpolated the bands from 1391 irreducible k-points. The sums over the Fermi surface are at 300 K, without spin–orbit coupling. The plasma frequency is Drude's, unscreened. All electrons are taken to have one mean free path λ, which isn't calculated. Correlations that make electrons heavier are left out.", "In reality an actinide's 5f bands are much changed by spin–orbit coupling and by correlation, which are left out, so these figures are only a rough guide wherever those bands reach the Fermi level.", "These figures depend on the U, and this method can leave a real Mott insulator metallic.", "These are the figures of the magnetic order that is given, and can change much with that order.", "The remaining notes are on the crystal's structure and ground state.", "Rough estimates, from structures that learned potentials relaxed, put some other structures of this formula higher, and DFT didn't calculate them.", "Nearly all the compounds of Am from which the hull is built are copies of like elements' compounds, so a missing competing phase is likelier than usual.", "A partly filled 5f shell has several states in r²SCAN, and a calculation can end in one that is up to 0.1 eV per atom above the lowest, with another gap and another ranking of the magnetic orders. In our tests against measurement, r²SCAN bound trivalent americium too weakly, by about 0.8 eV for each Am atom, and tetravalent by 0.4. So it can make americium divalent where it really isn't.", "The ground state's moments on americium are the spins alone, without the orbital moments that spin–orbit coupling brings. In trivalent americium, the usual kind, the orbital moment cancels the spin, so americium may really have no moment.", "r²SCAN puts the filled 5f levels of americium too high and the empty ones too low, which can close a gap, and then makes its magnetic order unreliable.", "r²SCAN+U can choose the wrong magnetic order, or give one to a crystal that really has none."], "caution": "Some of these results are doubtful; see the notes after them.", "structure": {"cell": {"a": 3.906, "c": 12.349}, "sites": [["Am", "4e", 0, 0, 0.3552], ["Ti", "2a", 0, 0, 0], ["O", "4c", 0, 0.5, 0], ["O", "4e", 0, 0, 0.1636]], "relaxed_in": "r²SCAN+U (U = 1.4 eV on Ti)", "starting_structure": "a guess, made by putting other elements into another crystal's structure, with its cell estimated from like compounds, by learned potentials and a fit to DFT's volumes"}, "values": {"plasma_frequency_eV": 0.6, "rms_fermi_velocity_1e5_m_per_s": 1.06, "resistivity_times_mean_free_path_1e-16_ohm_m2": 175, "lowest_plasma_frequency_eV": 0.58, "highest_plasma_frequency_eV": 0.61, "resistivity_times_mean_free_path_along_best_axis_1e-16_ohm_m2": 171, "resistivity_times_mean_free_path_along_worst_axis_1e-16_ohm_m2": 183, "spin_polarisation_of_current_percent": 70}, "ground_state": {"method": "r²SCAN+U", "program": "dft", "energy_above_hull_meV_per_atom": 3, "magnetic_order": "ferromagnetic", "kind_of_order_is_decided_in_this_method": false}, "notes_on_the_results": {"notes": ["The plasma frequency is 0.61 eV in the ab plane and 0.58 along c, with a root mean square of 0.60.", "The resistivity times λ is 171 × 10⁻¹⁶ Ω m² in the ab plane and 183 along c, with a harmonic mean of 175.", "The mean plasma frequency is 0.56 eV for the majority spin and 0.23 eV for the minority spin, which add in squares. In these sums the two spins have 0.15 and 0.01 states per eV and atom, with root-mean-square velocities of 1.02 and 1.54 × 10⁵ m/s. With one relaxation time, the current's spin polarisation is 70%, in favour of the majority spin.", "In this method it has few carriers, whose number rests on a slight overlap of the bands, so these figures are only rough.", "The remaining notes are on the crystal's structure and ground state.", "The magnetic order is undecided, since the lowest states are too close to rank with confidence.", "The crystal comes out as a metal with its U, which suits insulators: a U favours moments, and an order of charges or orbitals that would open a gap can be missed.", "Spin–orbit coupling takes the ground state's density of states at the Fermi level from 0.23 to 0.00 per eV per atom."]}, "run_times": {"this_property": ["r²SCAN+U single point with band energies, 8 runs (7 atoms, 1,024 k-points, spin-polarised): from 29 s (bands at 320 k-points) to 66 s (bands at 696 k-points) on 16 vCPUs (Intel Xeon), summing to 5.6 min.", "BoltzTraP2, band interpolation and Boltzmann transport, 4 runs (7 atoms, 14 bands): from 9 s (87 irreducible k-points) to 28 s (1,391 irreducible k-points) on 4 vCPUs (AMD EPYC), summing to 59 s.", "Together these used 94 vCPU-minutes."]}}